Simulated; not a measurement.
{"material": "amorphous Hf₂Ta₂O₉ on 4H-SiC", "family": "amorphous insulators on GaN and silicon carbide", "design": {"channel": "4H-SiC", "host": "Hf", "guest": "Ta", "share": 0.5, "nitrogen": 0}, "what": "one periodic stack of amorphous Hf₂Ta₂O₉ and 4H-SiC(0001), with two interfaces", "formula": "Hf14Ta14C120H24O75Si120", "method": "Quenched from the melt with the learned potential PET-MAD, and partly relaxed in r²SCAN with the channel's inner planes held. The barriers use this stack's line-up, HSE06 edges for the channel, and dielectric-dependent PBE0 edges for the vibrating glass. The channel is two mirrored halves, whose backs are capped with hydrogen and face each other across a gap.", "check_against_measurements": {"summary": "Barriers for holes were compared with 18 photoemission values from three groups, mostly of simple oxides on GaN. A change of insulator within one group's values was 0.63 eV off, against 1.03 eV for predicting no change, but among the metal oxides alone it was hardly better than predicting no change. Barriers for electrons failed the same check (1.6 eV off, no better than no change), and oxynitrides, the interface's own dipole and the other properties are unchecked.", "properties": {"barrier for holes": {"bar": "missed, with an error in a change of 0.63 eV, where 0.5 was allowed and predicting no change gives 1.03", "least_change_taken_as_resolved": "0.65 eV"}}, "failed": {"barrier for electrons": "an error in a change of 1.63 eV, against a bar of 0.50 and 1.60 for predicting no change"}}, "caveats": ["The hybrid's gaps of these glasses can miss those of real films by about 2 eV either way. Silica's is 9.9 eV against a measured 8.9 (Afanas'ev and Stesmans, 2000), and MgO's barriers on GaN are 2.3 eV for holes and 0.1 for electrons, against a measured 1.2 and 2.8 (Supardan and colleagues, 2019)."], "caution": "Some of these results are doubtful; see the notes after them.", "against_photoemission": "This very pair wasn't compared. In the check's Al₂Hf₂O₇ on 4H-SiC, the insulator's conduction edge over the channel's valence edge is 0.24 eV below one group's measured value, and the barrier for holes is 1.01 eV above one group's measured value. In the check's HfO₂ on 4H-SiC, the insulator's conduction edge over the channel's valence edge is 0.23 eV above one group's measured value, and the barrier for holes is 0.57 eV above one group's measured value. This design may miss by another amount.", "quench_ps": 14.1, "barriers_ev": {"electrons": 0.424, "holes": 2.316}, "r2scan_gap_at_one_k_point_ev": 2.42, "largest_force_left_ev_angstrom": 0.039, "structure_from_learned_potential": {"lattice_angstrom": [[9.228, 5.328, 0.0], [-9.228, 5.328, 0.0], [0.0, 0.0, 43.867]], "sites_fractional": [["Si", 0.0059, 0.5002, 0.6272], ["Si", 0.1615, 0.8343, 0.6258], ["Si", 0.9971, 0.0001, 0.6236], ["Si", 0.1649, 0.3324, 0.6237], ["Si", 0.337, 0.6752, 0.6244], ["Si", 0.3307, 0.169, 0.6241], ["Si", 0.501, 0.5075, 0.6254], ["Si", 0.6667, 0.8381, 0.624], ["Si", 0.499, 0.0046, 0.626], ["Si", 0.6645, 0.3381, 0.6261], ["Si", 0.8322, 0.6723, 0.6236], ["Si", 0.8311, 0.168, 0.6226], ["C", 0.1659, 0.6692, 0.6117], ["C", 0.3303, 0.0002, 0.6112], ["C", 0.1648, 0.1665, 0.61], ["C", 0.3328, 0.5033, 0.611], ["C", 0.5022, 0.8407, 0.61], ["C", 0.4992, 0.3381, 0.611], ["C", 0.6658, 0.6706, 0.6097], ["C", 0.8328, 0.002, 0.6092], ["C", 0.6645, 0.1716, 0.6109], ["C", 0.8359, 0.5025, 0.6128], ["C", 0.9991, 0.8353, 0.6097], ["C", 0.9994, 0.3352, 0.61], ["Si", 0.1661, 0.667, 0.5679], ["Si", 0.3326, 0.9994, 0.5678], ["Si", 0.1663, 0.1664, 0.5671], ["Si", 0.3335, 0.5007, 0.5676], ["Si", 0.5005, 0.835, 0.5673], ["Si", 0.5, 0.3343, 0.5676], ["Si", 0.6663, 0.6673, 0.5671], ["Si", 0.8331, 0.9999, 0.5668], ["Si", 0.6657, 0.1675, 0.5676], ["Si", 0.8341, 0.4999, 0.5682], ["Si", 0.0001, 0.8337, 0.567], ["Si", 0.9999, 0.3342, 0.5672], ["C", 0.1667, 0.5, 0.5531], ["C", 0.3333, 0.8333, 0.5531], ["C", 0.1667, 1.0, 0.5531], ["C", 0.3333, 0.3333, 0.5531], ["C", 0.5, 0.6667, 0.5531], ["C", 0.5, 0.1667, 0.5531], ["C", 0.6667, 0.5, 0.5531], ["C", 0.8333, 0.8333, 0.5531], ["C", 0.6667, 1.0, 0.5531], ["C", 0.8333, 0.3333, 0.5531], ["C", 0.0, 0.6667, 0.5531], ["C", 0.0, 0.1667, 0.5531], ["Si", 0.1667, 0.5, 0.5099], ["Si", 0.3333, 0.8333, 0.5099], ["Si", 0.1667, 1.0, 0.5099], ["Si", 0.3333, 0.3333, 0.5099], ["Si", 0.5, 0.6667, 0.5099], ["Si", 0.5, 0.1667, 0.5099], ["Si", 0.6667, 0.5, 0.5099], ["Si", 0.8333, 0.8333, 0.5099], ["Si", 0.6667, 1.0, 0.5099], ["Si", 0.8333, 0.3333, 0.5099], ["Si", 0.0, 0.6667, 0.5099], ["Si", 0.0, 0.1667, 0.5099], ["C", 0.1667, 0.6667, 0.4955], ["C", 0.3333, 0.0, 0.4955], ["C", 0.1667, 0.1667, 0.4955], ["C", 0.3333, 0.5, 0.4955], ["C", 0.5, 0.8333, 0.4955], ["C", 0.5, 0.3333, 0.4955], ["C", 0.6667, 0.6667, 0.4955], ["C", 0.8333, 0.0, 0.4955], ["C", 0.6667, 0.1667, 0.4955], ["C", 0.8333, 0.5, 0.4955], ["C", 0.0, 0.8333, 0.4955], ["C", 0.0, 0.3333, 0.4955], ["Si", 0.1667, 0.6667, 0.4525], ["Si", 0.3333, 0.0, 0.4525], ["Si", 0.1667, 0.1667, 0.4525], ["Si", 0.3333, 0.5, 0.4525], ["Si", 0.5, 0.8333, 0.4525], ["Si", 0.5, 0.3333, 0.4525], ["Si", 0.6667, 0.6667, 0.4525], ["Si", 0.8333, 0.0, 0.4525], ["Si", 0.6667, 0.1667, 0.4525], ["Si", 0.8333, 0.5, 0.4525], ["Si", 0.0, 0.8333, 0.4525], ["Si", 0.0, 0.3333, 0.4525], ["C", 1.0, 0.5, 0.4383], ["C", 0.1667, 0.8333, 0.4383], ["C", 0.0, 0.0, 0.4383], ["C", 0.1667, 0.3333, 0.4383], ["C", 0.3333, 0.6667, 0.4383], ["C", 0.3333, 0.1667, 0.4383], ["C", 0.5, 0.5, 0.4383], ["C", 0.6667, 0.8333, 0.4383], ["C", 0.5, 1.0, 0.4383], ["C", 0.6667, 0.3333, 0.4383], ["C", 0.8333, 0.6667, 0.4383], ["C", 0.8333, 0.1667, 0.4383], ["Si", 1.0, 0.5, 0.3951], ["Si", 0.1667, 0.8333, 0.3951], ["Si", 0.0, 0.0, 0.3951], ["Si", 0.1667, 0.3333, 0.3951], ["Si", 0.3333, 0.6667, 0.3951], ["Si", 0.3333, 0.1667, 0.3951], ["Si", 0.5, 0.5, 0.3951], ["Si", 0.6667, 0.8333, 0.3951], ["Si", 0.5, 1.0, 0.3951], ["Si", 0.6667, 0.3333, 0.3951], ["Si", 0.8333, 0.6667, 0.3951], ["Si", 0.8333, 0.1667, 0.3951], ["C", 0.1667, 0.6667, 0.3807], ["C", 0.3333, 0.0, 0.3807], ["C", 0.1667, 0.1667, 0.3807], ["C", 0.3333, 0.5, 0.3807], ["C", 0.5, 0.8333, 0.3807], ["C", 0.5, 0.3333, 0.3807], ["C", 0.6667, 0.6667, 0.3807], ["C", 0.8333, 0.0, 0.3807], ["C", 0.6667, 0.1667, 0.3807], ["C", 0.8333, 0.5, 0.3807], ["C", 0.0, 0.8333, 0.3807], ["C", 0.0, 0.3333, 0.3807], ["H", 0.1667, 0.6667, 0.3564], ["H", 0.3333, 0.0, 0.3564], ["H", 0.1667, 0.1667, 0.3564], ["H", 0.3333, 0.5, 0.3564], ["H", 0.5, 0.8333, 0.3564], ["H", 0.5, 0.3333, 0.3564], ["H", 0.6667, 0.6667, 0.3564], ["H", 0.8333, 0.0, 0.3564], ["H", 0.6667, 0.1667, 0.3564], ["H", 0.8333, 0.5, 0.3564], ["H", 0.0, 0.8333, 0.3564], ["H", 0.0, 0.3333, 0.3564], ["Si", 0.9967, 0.4986, 0.0008], ["Si", 0.1665, 0.8342, 0.9998], ["Si", 0.9976, 0.0024, 0.9991], ["Si", 0.1656, 0.3351, 0.9997], ["Si", 0.333, 0.6705, 0.999], ["Si", 0.3351, 0.1696, 0.9989], ["Si", 0.496, 0.5011, 0.9993], ["Si", 0.6661, 0.8344, 0.9992], ["Si", 0.5028, 0.0059, 0.9989], ["Si", 0.6645, 0.3374, 0.0008], ["Si", 0.8327, 0.6672, 0.9993], ["Si", 0.835, 0.1688, 0.9998], ["C", 0.1656, 0.6671, 0.0139], ["C", 0.3338, 0.0024, 0.0135], ["C", 0.1665, 0.1674, 0.0132], ["C", 0.3314, 0.5024, 0.014], ["C", 0.5009, 0.8369, 0.0134], ["C", 0.4976, 0.3358, 0.0145], ["C", 0.6655, 0.6671, 0.0133], ["C", 0.8314, 0.9999, 0.0142], ["C", 0.6686, 0.1711, 0.014], ["C", 0.8319, 0.5028, 0.0148], ["C", 0.9985, 0.8351, 0.0133], ["C", 0.0006, 0.3343, 0.0147], ["Si", 0.1668, 0.6667, 0.0571], ["Si", 0.3336, 0.0007, 0.0569], ["Si", 0.1667, 0.1666, 0.0569], ["Si", 0.3328, 0.5004, 0.0571], ["Si", 0.5004, 0.8342, 0.0568], ["Si", 0.4993, 0.3337, 0.0574], ["Si", 0.6665, 0.6666, 0.0569], ["Si", 0.8327, 0.9997, 0.0572], ["Si", 0.6671, 0.1673, 0.0571], ["Si", 0.833, 0.5007, 0.0576], ["Si", 0.9995, 0.8336, 0.0569], ["Si", 0.0003, 0.3335, 0.0575], ["C", 0.1667, 0.5, 0.0716], ["C", 0.3333, 0.8333, 0.0716], ["C", 0.1667, 1.0, 0.0716], ["C", 0.3333, 0.3333, 0.0716], ["C", 0.5, 0.6667, 0.0716], ["C", 0.5, 0.1667, 0.0716], ["C", 0.6667, 0.5, 0.0716], ["C", 0.8333, 0.8333, 0.0716], ["C", 0.6667, 1.0, 0.0716], ["C", 0.8333, 0.3333, 0.0716], ["C", 0.0, 0.6667, 0.0716], ["C", 0.0, 0.1667, 0.0716], ["Si", 0.1667, 0.5, 0.1148], ["Si", 0.3333, 0.8333, 0.1148], ["Si", 0.1667, 1.0, 0.1148], ["Si", 0.3333, 0.3333, 0.1148], ["Si", 0.5, 0.6667, 0.1148], ["Si", 0.5, 0.1667, 0.1148], ["Si", 0.6667, 0.5, 0.1148], ["Si", 0.8333, 0.8333, 0.1148], ["Si", 0.6667, 1.0, 0.1148], ["Si", 0.8333, 0.3333, 0.1148], ["Si", 0.0, 0.6667, 0.1148], ["Si", 0.0, 0.1667, 0.1148], ["C", 0.1667, 0.6667, 0.1292], ["C", 0.3333, 0.0, 0.1292], ["C", 0.1667, 0.1667, 0.1292], ["C", 0.3333, 0.5, 0.1292], ["C", 0.5, 0.8333, 0.1292], ["C", 0.5, 0.3333, 0.1292], ["C", 0.6667, 0.6667, 0.1292], ["C", 0.8333, 0.0, 0.1292], ["C", 0.6667, 0.1667, 0.1292], ["C", 0.8333, 0.5, 0.1292], ["C", 0.0, 0.8333, 0.1292], ["C", 0.0, 0.3333, 0.1292], ["Si", 0.1667, 0.6667, 0.1722], ["Si", 0.3333, 0.0, 0.1722], ["Si", 0.1667, 0.1667, 0.1722], ["Si", 0.3333, 0.5, 0.1722], ["Si", 0.5, 0.8333, 0.1722], ["Si", 0.5, 0.3333, 0.1722], ["Si", 0.6667, 0.6667, 0.1722], ["Si", 0.8333, 0.0, 0.1722], ["Si", 0.6667, 0.1667, 0.1722], ["Si", 0.8333, 0.5, 0.1722], ["Si", 0.0, 0.8333, 0.1722], ["Si", 0.0, 0.3333, 0.1722], ["C", 1.0, 0.5, 0.1864], ["C", 0.1667, 0.8333, 0.1864], ["C", 0.0, 0.0, 0.1864], ["C", 0.1667, 0.3333, 0.1864], ["C", 0.3333, 0.6667, 0.1864], ["C", 0.3333, 0.1667, 0.1864], ["C", 0.5, 0.5, 0.1864], ["C", 0.6667, 0.8333, 0.1864], ["C", 0.5, 1.0, 0.1864], ["C", 0.6667, 0.3333, 0.1864], ["C", 0.8333, 0.6667, 0.1864], ["C", 0.8333, 0.1667, 0.1864], ["Si", 1.0, 0.5, 0.2296], ["Si", 0.1667, 0.8333, 0.2296], ["Si", 0.0, 0.0, 0.2296], ["Si", 0.1667, 0.3333, 0.2296], ["Si", 0.3333, 0.6667, 0.2296], ["Si", 0.3333, 0.1667, 0.2296], ["Si", 0.5, 0.5, 0.2296], ["Si", 0.6667, 0.8333, 0.2296], ["Si", 0.5, 1.0, 0.2296], ["Si", 0.6667, 0.3333, 0.2296], ["Si", 0.8333, 0.6667, 0.2296], ["Si", 0.8333, 0.1667, 0.2296], ["C", 0.1667, 0.6667, 0.244], ["C", 0.3333, 0.0, 0.244], ["C", 0.1667, 0.1667, 0.244], ["C", 0.3333, 0.5, 0.244], ["C", 0.5, 0.8333, 0.244], ["C", 0.5, 0.3333, 0.244], ["C", 0.6667, 0.6667, 0.244], ["C", 0.8333, 0.0, 0.244], ["C", 0.6667, 0.1667, 0.244], ["C", 0.8333, 0.5, 0.244], ["C", 0.0, 0.8333, 0.244], ["C", 0.0, 0.3333, 0.244], ["H", 0.1667, 0.6667, 0.2684], ["H", 0.3333, 0.0, 0.2684], ["H", 0.1667, 0.1667, 0.2684], ["H", 0.3333, 0.5, 0.2684], ["H", 0.5, 0.8333, 0.2684], ["H", 0.5, 0.3333, 0.2684], ["H", 0.6667, 0.6667, 0.2684], ["H", 0.8333, 0.0, 0.2684], ["H", 0.6667, 0.1667, 0.2684], ["H", 0.8333, 0.5, 0.2684], ["H", 0.0, 0.8333, 0.2684], ["H", 0.0, 0.3333, 0.2684], ["O", 0.36, 0.0954, 0.7268], ["O", 0.3534, 0.502, 0.9111], ["Ta", 0.8886, 0.9969, 0.8574], ["O", 0.663, 0.6794, 0.9093], ["Hf", 0.9931, 0.2048, 0.93], ["O", 0.7524, 0.2803, 0.9206], ["O", 0.7097, 0.4419, 0.7752], ["O", 0.2703, 0.8442, 0.7772], ["O", 0.5202, 0.5326, 0.6626], ["O", 0.6584, 0.3496, 0.9635], ["O", 0.5527, 0.5801, 0.8313], ["O", 0.9002, 0.897, 0.7126], ["O", 0.8711, 0.2819, 0.7866], ["O", 0.6014, 0.7268, 0.7779], ["O", 0.1433, 0.3225, 0.7966], ["Ta", 0.1105, 0.4092, 0.694], ["Hf", 0.4866, 0.7109, 0.6948], ["O", 0.1645, 0.3265, 0.9618], ["O", 0.5282, 0.9423, 0.8357], ["Ta", 0.378, 0.2533, 0.7514], ["O", 0.6485, 0.3431, 0.6643], ["Ta", 0.4327, 0.9291, 0.8726], ["Ta", 0.8466, 0.026, 0.6874], ["O", 0.4798, 0.3161, 0.9103], ["O", 0.5777, 0.1252, 0.8839], ["O", 0.6983, 0.2705, 0.8293], ["O", 0.8272, 0.7998, 0.8612], ["O", 0.3571, 0.6986, 0.6606], ["O", 0.0941, 0.94, 0.7998], ["Hf", 0.3294, 0.4626, 0.8186], ["O", 0.1647, 0.83, 0.963], ["O", 0.3352, 0.6304, 0.7958], ["Ta", 0.0336, 0.264, 0.7613], ["Hf", 0.5261, 0.167, 0.9301], ["Hf", 0.7819, 0.2923, 0.8748], ["O", 0.0805, 0.0816, 0.8485], ["O", 0.8256, 0.1439, 0.8557], ["O", 0.1679, 0.2033, 0.9125], ["O", 0.9756, 0.4853, 0.9642], ["O", 0.0354, 0.5936, 0.9113], ["O", 0.3017, 0.5133, 0.7034], ["O", 0.0585, 0.4233, 0.7365], ["O", 0.8722, 0.6112, 0.7099], ["O", 0.348, 0.9873, 0.9095], ["O", 0.6023, 0.9733, 0.7753], ["Hf", 0.4696, 0.1644, 0.6884], ["O", 0.6874, 0.9434, 0.7145], ["O", 0.8443, 0.739, 0.7704], ["O", 0.0056, 0.6063, 0.7882], ["Ta", 0.2488, 0.0992, 0.8259], ["O", 0.9996, 0.8377, 0.9091], ["Hf", 0.4876, 0.6891, 0.931], ["Ta", 0.4183, 0.7986, 0.773], ["O", 0.3307, 0.1698, 0.6615], ["O", 0.9835, 0.1992, 0.7083], ["O", 0.8531, 0.1696, 0.9632], ["O", 0.345, 0.2939, 0.8363], ["O", 0.2052, 0.2472, 0.7447], ["O", 0.1336, 0.828, 0.6634], ["O", 0.0999, 0.8383, 0.7311], ["O", 0.4989, 0.0239, 0.6633], ["O", 0.9032, 0.065, 0.7632], ["Ta", 0.111, 0.5338, 0.8751], ["O", 0.6709, 0.8486, 0.6617], ["O", 0.8332, 0.6637, 0.9606], ["O", 0.3458, 0.6815, 0.9619], ["O", 0.8687, 0.0143, 0.9044], ["O", 0.829, 0.6824, 0.6609], ["O", 0.7661, 0.4831, 0.8873], ["Ta", 0.6562, 0.5868, 0.792], ["O", 0.2317, 0.7478, 0.8758], ["O", 0.0018, 0.3454, 0.896], ["O", 0.98, 0.9851, 0.6612], ["Hf", 0.687, 0.5983, 0.8681], ["O", 0.5133, 0.0273, 0.9622], ["Ta", 0.0695, 0.7951, 0.7735], ["Hf", 0.1593, 0.8119, 0.9192], ["O", 0.353, 0.1874, 0.9612], ["O", 0.3195, 0.0067, 0.8481], ["Hf", 0.667, 0.5293, 0.6935], ["Hf", 0.8453, 0.8428, 0.9318], ["O", 0.4795, 0.5018, 0.9619], ["O", 0.152, 0.3192, 0.6604], ["O", 0.8024, 0.9617, 0.8185], ["Hf", 0.7115, 0.0851, 0.8126], ["O", 0.4931, 0.8256, 0.8986], ["O", 0.63, 0.6666, 0.7172], ["O", 0.8259, 0.1529, 0.6597], ["O", 0.2476, 0.5067, 0.8549], ["Hf", 0.7595, 0.8646, 0.7505], ["Ta", 0.8362, 0.4351, 0.8037], ["Ta", 0.3394, 0.3368, 0.9312], ["O", 0.3567, 0.1516, 0.7873], ["Hf", 0.8357, 0.4884, 0.9352], ["O", 0.9828, 0.0017, 0.9615], ["Ta", 0.9901, 0.7957, 0.6943], ["O", 0.9611, 0.4718, 0.8467], ["O", 0.7743, 0.5661, 0.8255], ["O", 0.4658, 0.439, 0.7777], ["O", 0.0292, 0.4888, 0.6649], ["O", 0.4113, 0.7635, 0.732], ["O", 0.6677, 0.8219, 0.961], ["O", 0.5323, 0.3537, 0.718]]}, "structure_after_r2scan": {"lattice_angstrom": [[9.228, 5.328, 0.0], [-9.228, 5.328, 0.0], [0.0, 0.0, 43.867]], "sites_fractional": [["Si", 0.0068, 0.4975, 0.6273], ["Si", 0.1625, 0.8315, 0.6256], ["Si", 0.9984, 0.9985, 0.6232], ["Si", 0.1652, 0.3295, 0.6239], ["Si", 0.3376, 0.6722, 0.6248], ["Si", 0.3317, 0.1664, 0.6243], ["Si", 0.5016, 0.5046, 0.6255], ["Si", 0.6677, 0.8354, 0.624], ["Si", 0.4997, 0.0014, 0.6256], ["Si", 0.6655, 0.3349, 0.6257], ["Si", 0.8335, 0.6698, 0.6238], ["Si", 0.8318, 0.1649, 0.6233], ["C", 0.167, 0.6669, 0.6117], ["C", 0.3311, 0.9981, 0.6112], ["C", 0.1663, 0.1649, 0.6099], ["C", 0.3331, 0.5007, 0.6113], ["C", 0.5025, 0.8374, 0.6101], ["C", 0.4998, 0.3357, 0.6111], ["C", 0.6668, 0.668, 0.6099], ["C", 0.8333, 0.0001, 0.6092], ["C", 0.6659, 0.169, 0.611], ["C", 0.8369, 0.5004, 0.6129], ["C", 0.9998, 0.8332, 0.6097], ["C", 0.9995, 0.3323, 0.6103], ["Si", 0.1664, 0.6665, 0.568], ["Si", 0.3326, 0.999, 0.5678], ["Si", 0.1666, 0.1661, 0.5671], ["Si", 0.3336, 0.5001, 0.5678], ["Si", 0.5005, 0.8345, 0.5673], ["Si", 0.5, 0.334, 0.5677], ["Si", 0.6664, 0.6669, 0.5672], ["Si", 0.8331, 0.9997, 0.5668], ["Si", 0.6662, 0.1671, 0.5676], ["Si", 0.8343, 0.4996, 0.5682], ["Si", 0.0001, 0.8333, 0.567], ["Si", 0.9998, 0.3336, 0.5673], ["C", 0.1667, 0.5, 0.5531], ["C", 0.3333, 0.8333, 0.5531], ["C", 0.1667, 1.0, 0.5531], ["C", 0.3333, 0.3333, 0.5531], ["C", 0.5, 0.6667, 0.5531], ["C", 0.5, 0.1667, 0.5531], ["C", 0.6667, 0.5, 0.5531], ["C", 0.8333, 0.8333, 0.5531], ["C", 0.6667, 1.0, 0.5531], ["C", 0.8333, 0.3333, 0.5531], ["C", 0.0, 0.6667, 0.5531], ["C", 0.0, 0.1667, 0.5531], ["Si", 0.1667, 0.5, 0.5099], ["Si", 0.3333, 0.8333, 0.5099], ["Si", 0.1667, 1.0, 0.5099], ["Si", 0.3333, 0.3333, 0.5099], ["Si", 0.5, 0.6667, 0.5099], ["Si", 0.5, 0.1667, 0.5099], ["Si", 0.6667, 0.5, 0.5099], ["Si", 0.8333, 0.8333, 0.5099], ["Si", 0.6667, 1.0, 0.5099], ["Si", 0.8333, 0.3333, 0.5099], ["Si", 0.0, 0.6667, 0.5099], ["Si", 0.0, 0.1667, 0.5099], ["C", 0.1667, 0.6667, 0.4955], ["C", 0.3333, 0.0, 0.4955], ["C", 0.1667, 0.1667, 0.4955], ["C", 0.3333, 0.5, 0.4955], ["C", 0.5, 0.8333, 0.4955], ["C", 0.5, 0.3333, 0.4955], ["C", 0.6667, 0.6667, 0.4955], ["C", 0.8333, 0.0, 0.4955], ["C", 0.6667, 0.1667, 0.4955], ["C", 0.8333, 0.5, 0.4955], ["C", 0.0, 0.8333, 0.4955], ["C", 0.0, 0.3333, 0.4955], ["Si", 0.1667, 0.6667, 0.4525], ["Si", 0.3333, 0.0, 0.4525], ["Si", 0.1667, 0.1667, 0.4525], ["Si", 0.3333, 0.5, 0.4525], ["Si", 0.5, 0.8333, 0.4525], ["Si", 0.5, 0.3333, 0.4525], ["Si", 0.6667, 0.6667, 0.4525], ["Si", 0.8333, 0.0, 0.4525], ["Si", 0.6667, 0.1667, 0.4525], ["Si", 0.8333, 0.5, 0.4525], ["Si", 0.0, 0.8333, 0.4525], ["Si", 0.0, 0.3333, 0.4525], ["C", 1.0, 0.5, 0.4383], ["C", 0.1667, 0.8333, 0.4383], ["C", 0.0, 0.0, 0.4383], ["C", 0.1667, 0.3333, 0.4383], ["C", 0.3333, 0.6667, 0.4383], ["C", 0.3333, 0.1667, 0.4383], ["C", 0.5, 0.5, 0.4383], ["C", 0.6667, 0.8333, 0.4383], ["C", 0.5, 1.0, 0.4383], ["C", 0.6667, 0.3333, 0.4383], ["C", 0.8333, 0.6667, 0.4383], ["C", 0.8333, 0.1667, 0.4383], ["Si", 1.0, 0.5, 0.3951], ["Si", 0.1667, 0.8333, 0.3951], ["Si", 0.0, 0.0, 0.3951], ["Si", 0.1667, 0.3333, 0.3951], ["Si", 0.3333, 0.6667, 0.3951], ["Si", 0.3333, 0.1667, 0.3951], ["Si", 0.5, 0.5, 0.3951], ["Si", 0.6667, 0.8333, 0.3951], ["Si", 0.5, 1.0, 0.3951], ["Si", 0.6667, 0.3333, 0.3951], ["Si", 0.8333, 0.6667, 0.3951], ["Si", 0.8333, 0.1667, 0.3951], ["C", 0.1667, 0.6667, 0.3807], ["C", 0.3333, 0.0, 0.3807], ["C", 0.1667, 0.1667, 0.3807], ["C", 0.3333, 0.5, 0.3807], ["C", 0.5, 0.8333, 0.3807], ["C", 0.5, 0.3333, 0.3807], ["C", 0.6667, 0.6667, 0.3807], ["C", 0.8333, 0.0, 0.3807], ["C", 0.6667, 0.1667, 0.3807], ["C", 0.8333, 0.5, 0.3807], ["C", 0.0, 0.8333, 0.3807], ["C", 0.0, 0.3333, 0.3807], ["H", 0.1667, 0.6667, 0.3564], ["H", 0.3333, 0.0, 0.3564], ["H", 0.1667, 0.1667, 0.3564], ["H", 0.3333, 0.5, 0.3564], ["H", 0.5, 0.8333, 0.3564], ["H", 0.5, 0.3333, 0.3564], ["H", 0.6667, 0.6667, 0.3564], ["H", 0.8333, 0.0, 0.3564], ["H", 0.6667, 0.1667, 0.3564], ["H", 0.8333, 0.5, 0.3564], ["H", 0.0, 0.8333, 0.3564], ["H", 0.0, 0.3333, 0.3564], ["Si", 0.9971, 0.4961, 0.0014], ["Si", 0.1667, 0.8313, 1.0], ["Si", 0.9972, 0.9987, 0.9994], ["Si", 0.1658, 0.332, 0.0], ["Si", 0.3331, 0.6681, 0.9991], ["Si", 0.3352, 0.1668, 0.9993], ["Si", 0.4962, 0.4982, 0.9998], ["Si", 0.6666, 0.8311, 0.9995], ["Si", 0.5029, 0.0032, 0.9992], ["Si", 0.6647, 0.3343, 0.001], ["Si", 0.8322, 0.663, 0.0001], ["Si", 0.8351, 0.166, 0.0002], ["C", 0.166, 0.665, 0.0141], ["C", 0.3337, 0.9997, 0.0136], ["C", 0.1662, 0.1644, 0.0133], ["C", 0.3314, 0.5001, 0.014], ["C", 0.5012, 0.8345, 0.0133], ["C", 0.498, 0.3333, 0.0146], ["C", 0.6654, 0.6642, 0.0137], ["C", 0.8314, 0.9973, 0.0143], ["C", 0.6687, 0.1685, 0.0141], ["C", 0.8319, 0.4994, 0.0152], ["C", 0.9989, 0.8325, 0.0134], ["C", 0.001, 0.3319, 0.0149], ["Si", 0.1669, 0.6662, 0.0572], ["Si", 0.3335, 0.0001, 0.0569], ["Si", 0.1665, 0.1659, 0.0569], ["Si", 0.3326, 0.5, 0.0571], ["Si", 0.5004, 0.8338, 0.0568], ["Si", 0.4994, 0.3333, 0.0574], ["Si", 0.6663, 0.666, 0.0571], ["Si", 0.8326, 0.9992, 0.0572], ["Si", 0.6672, 0.1669, 0.0572], ["Si", 0.8328, 0.4999, 0.0577], ["Si", 0.9996, 0.8332, 0.057], ["Si", 0.0004, 0.333, 0.0575], ["C", 0.1667, 0.5, 0.0716], ["C", 0.3333, 0.8333, 0.0716], ["C", 0.1667, 1.0, 0.0716], ["C", 0.3333, 0.3333, 0.0716], ["C", 0.5, 0.6667, 0.0716], ["C", 0.5, 0.1667, 0.0716], ["C", 0.6667, 0.5, 0.0716], ["C", 0.8333, 0.8333, 0.0716], ["C", 0.6667, 1.0, 0.0716], ["C", 0.8333, 0.3333, 0.0716], ["C", 0.0, 0.6667, 0.0716], ["C", 0.0, 0.1667, 0.0716], ["Si", 0.1667, 0.5, 0.1148], ["Si", 0.3333, 0.8333, 0.1148], ["Si", 0.1667, 1.0, 0.1148], ["Si", 0.3333, 0.3333, 0.1148], ["Si", 0.5, 0.6667, 0.1148], ["Si", 0.5, 0.1667, 0.1148], ["Si", 0.6667, 0.5, 0.1148], ["Si", 0.8333, 0.8333, 0.1148], ["Si", 0.6667, 1.0, 0.1148], ["Si", 0.8333, 0.3333, 0.1148], ["Si", 0.0, 0.6667, 0.1148], ["Si", 0.0, 0.1667, 0.1148], ["C", 0.1667, 0.6667, 0.1292], ["C", 0.3333, 0.0, 0.1292], ["C", 0.1667, 0.1667, 0.1292], ["C", 0.3333, 0.5, 0.1292], ["C", 0.5, 0.8333, 0.1292], ["C", 0.5, 0.3333, 0.1292], ["C", 0.6667, 0.6667, 0.1292], ["C", 0.8333, 0.0, 0.1292], ["C", 0.6667, 0.1667, 0.1292], ["C", 0.8333, 0.5, 0.1292], ["C", 0.0, 0.8333, 0.1292], ["C", 0.0, 0.3333, 0.1292], ["Si", 0.1667, 0.6667, 0.1722], ["Si", 0.3333, 0.0, 0.1722], ["Si", 0.1667, 0.1667, 0.1722], ["Si", 0.3333, 0.5, 0.1722], ["Si", 0.5, 0.8333, 0.1722], ["Si", 0.5, 0.3333, 0.1722], ["Si", 0.6667, 0.6667, 0.1722], ["Si", 0.8333, 0.0, 0.1722], ["Si", 0.6667, 0.1667, 0.1722], ["Si", 0.8333, 0.5, 0.1722], ["Si", 0.0, 0.8333, 0.1722], ["Si", 0.0, 0.3333, 0.1722], ["C", 1.0, 0.5, 0.1864], ["C", 0.1667, 0.8333, 0.1864], ["C", 0.0, 0.0, 0.1864], ["C", 0.1667, 0.3333, 0.1864], ["C", 0.3333, 0.6667, 0.1864], ["C", 0.3333, 0.1667, 0.1864], ["C", 0.5, 0.5, 0.1864], ["C", 0.6667, 0.8333, 0.1864], ["C", 0.5, 1.0, 0.1864], ["C", 0.6667, 0.3333, 0.1864], ["C", 0.8333, 0.6667, 0.1864], ["C", 0.8333, 0.1667, 0.1864], ["Si", 1.0, 0.5, 0.2296], ["Si", 0.1667, 0.8333, 0.2296], ["Si", 0.0, 0.0, 0.2296], ["Si", 0.1667, 0.3333, 0.2296], ["Si", 0.3333, 0.6667, 0.2296], ["Si", 0.3333, 0.1667, 0.2296], ["Si", 0.5, 0.5, 0.2296], ["Si", 0.6667, 0.8333, 0.2296], ["Si", 0.5, 1.0, 0.2296], ["Si", 0.6667, 0.3333, 0.2296], ["Si", 0.8333, 0.6667, 0.2296], ["Si", 0.8333, 0.1667, 0.2296], ["C", 0.1667, 0.6667, 0.244], ["C", 0.3333, 0.0, 0.244], ["C", 0.1667, 0.1667, 0.244], ["C", 0.3333, 0.5, 0.244], ["C", 0.5, 0.8333, 0.244], ["C", 0.5, 0.3333, 0.244], ["C", 0.6667, 0.6667, 0.244], ["C", 0.8333, 0.0, 0.244], ["C", 0.6667, 0.1667, 0.244], ["C", 0.8333, 0.5, 0.244], ["C", 0.0, 0.8333, 0.244], ["C", 0.0, 0.3333, 0.244], ["H", 0.1667, 0.6667, 0.2684], ["H", 0.3333, 0.0, 0.2684], ["H", 0.1667, 0.1667, 0.2684], ["H", 0.3333, 0.5, 0.2684], ["H", 0.5, 0.8333, 0.2684], ["H", 0.5, 0.3333, 0.2684], ["H", 0.6667, 0.6667, 0.2684], ["H", 0.8333, 0.0, 0.2684], ["H", 0.6667, 0.1667, 0.2684], ["H", 0.8333, 0.5, 0.2684], ["H", 0.0, 0.8333, 0.2684], ["H", 0.0, 0.3333, 0.2684], ["O", 0.3656, 0.0829, 0.7263], ["O", 0.3436, 0.4936, 0.9123], ["Ta", 0.8974, 0.9837, 0.8582], ["O", 0.6626, 0.6634, 0.9098], ["Hf", 0.9939, 0.1856, 0.9318], ["O", 0.7547, 0.2732, 0.9214], ["O", 0.7199, 0.4254, 0.7761], ["O", 0.279, 0.8259, 0.7773], ["O", 0.5213, 0.5277, 0.6631], ["O", 0.6599, 0.3446, 0.9636], ["O", 0.5588, 0.5652, 0.8313], ["O", 0.9081, 0.8857, 0.7121], ["O", 0.8811, 0.2672, 0.7876], ["O", 0.6102, 0.7116, 0.7782], ["O", 0.1514, 0.3019, 0.7963], ["Ta", 0.111, 0.4015, 0.6938], ["Hf", 0.4913, 0.6969, 0.6938], ["O", 0.1655, 0.319, 0.9622], ["O", 0.5385, 0.9285, 0.8373], ["Ta", 0.3837, 0.2395, 0.7512], ["O", 0.6503, 0.337, 0.6639], ["Ta", 0.4404, 0.9171, 0.8738], ["Ta", 0.8512, 0.0184, 0.6872], ["O", 0.4836, 0.3125, 0.9107], ["O", 0.5824, 0.1149, 0.8848], ["O", 0.7082, 0.2564, 0.8305], ["O", 0.8306, 0.7855, 0.8621], ["O", 0.3586, 0.6922, 0.6612], ["O", 0.1004, 0.9214, 0.8], ["Hf", 0.3359, 0.4433, 0.8186], ["O", 0.1659, 0.8245, 0.9631], ["O", 0.3443, 0.6128, 0.796], ["Ta", 0.04, 0.2487, 0.761], ["Hf", 0.5275, 0.1599, 0.9301], ["Hf", 0.7901, 0.2802, 0.876], ["O", 0.0898, 0.0635, 0.8497], ["O", 0.8314, 0.1282, 0.8572], ["O", 0.1717, 0.1899, 0.9134], ["O", 0.9773, 0.4831, 0.9648], ["O", 0.0402, 0.5762, 0.9118], ["O", 0.3021, 0.5024, 0.7033], ["O", 0.0616, 0.4098, 0.7371], ["O", 0.8743, 0.594, 0.7094], ["O", 0.35, 0.9749, 0.9098], ["O", 0.6101, 0.9573, 0.7766], ["Hf", 0.4735, 0.1571, 0.6878], ["O", 0.698, 0.934, 0.7155], ["O", 0.8514, 0.7208, 0.7704], ["O", 0.0158, 0.5928, 0.7904], ["Ta", 0.2556, 0.0822, 0.826], ["O", 0.9969, 0.811, 0.9109], ["Hf", 0.4891, 0.6784, 0.9322], ["Ta", 0.4286, 0.781, 0.7733], ["O", 0.3338, 0.1656, 0.6618], ["O", 0.9883, 0.1896, 0.7087], ["O", 0.8538, 0.165, 0.9636], ["O", 0.3556, 0.2765, 0.8366], ["O", 0.2125, 0.2359, 0.744], ["O", 0.1366, 0.8215, 0.6632], ["O", 0.1042, 0.8174, 0.7311], ["O", 0.5004, 0.0169, 0.663], ["O", 0.9127, 0.0491, 0.763], ["Ta", 0.1212, 0.514, 0.8768], ["O", 0.6733, 0.843, 0.6618], ["O", 0.8321, 0.6553, 0.9616], ["O", 0.3465, 0.6778, 0.9618], ["O", 0.8736, 0.9983, 0.9049], ["O", 0.8312, 0.6775, 0.6613], ["O", 0.7735, 0.4735, 0.8875], ["Ta", 0.6651, 0.5706, 0.7923], ["O", 0.2439, 0.7288, 0.8776], ["O", 0.0046, 0.3269, 0.8976], ["O", 0.9832, 0.9847, 0.6606], ["Hf", 0.6901, 0.5836, 0.8685], ["O", 0.5142, 0.0234, 0.9624], ["Ta", 0.0791, 0.7779, 0.7739], ["Hf", 0.1637, 0.7944, 0.9198], ["O", 0.3531, 0.1835, 0.9616], ["O", 0.3239, 0.9864, 0.8479], ["Hf", 0.6713, 0.5178, 0.6931], ["Hf", 0.8451, 0.8269, 0.9323], ["O", 0.4797, 0.4964, 0.9622], ["O", 0.1506, 0.3103, 0.6606], ["O", 0.8145, 0.9509, 0.819], ["Hf", 0.72, 0.0703, 0.8139], ["O", 0.5063, 0.8212, 0.9003], ["O", 0.636, 0.6553, 0.7171], ["O", 0.8268, 0.1474, 0.6606], ["O", 0.2501, 0.4814, 0.8545], ["Hf", 0.7668, 0.8481, 0.7504], ["Ta", 0.8458, 0.4199, 0.8049], ["Ta", 0.3399, 0.329, 0.9316], ["O", 0.3603, 0.1357, 0.7869], ["Hf", 0.8381, 0.4818, 0.9357], ["O", 0.9814, 0.9946, 0.9615], ["Ta", 0.9943, 0.7809, 0.6947], ["O", 0.971, 0.4572, 0.8485], ["O", 0.7803, 0.5496, 0.8262], ["O", 0.4741, 0.423, 0.778], ["O", 0.0308, 0.4848, 0.6651], ["O", 0.4225, 0.7482, 0.7323], ["O", 0.6695, 0.8147, 0.9614], ["O", 0.5383, 0.3434, 0.7183]]}, "definitions": "The barrier for holes is the channel's valence edge less the insulator's, and that for electrons is the insulator's conduction edge less the channel's. By our own rule, the glass's valence edge passes over one filled level for every 20 anions, which in oxides usually puts it 0.2 to 0.7 eV under the highest, and with nitrogen can put it further. Its conduction edge passes over up to as many empty levels that are spread over fewer than ten atoms.", "notes_on_the_results": {"known_limit": "Against 12 measured cases on GaN and SiC, ten of this method's conduction edges were within about 0.8 eV, as often high as low. MgO's was about 3 eV too low, and that of an oxide of Al and Ti 1.5 eV too high. So a change in the barrier for electrons between insulators was no better than predicting none. "}, "run_times": ["r²SCAN and HSE06 on the channel's crystal (8 atoms): 8 s on 16 vCPUs (Intel Xeon).", "melt, quench and vibrations of the glass with PET-MAD, 6 runs (104 atoms): 1,534 to 1,599 s each on 4 vCPUs (AMD EPYC).", "r²SCAN relaxation of the glass in the DFT code, 6 runs (104 atoms): 231 to 659 s each on 16 vCPUs (AMD EPYC, Intel Xeon).", "levels of the glass in the DFT code, once with HSE06 and twice with dielectric-dependent PBE0, 6 runs (104 atoms): 315 to 992 s each on 16 vCPUs (AMD EPYC, Intel Xeon).", "melt and quench of the insulator on the channel with PET-MAD, 10 runs (271 atoms): 1,010 to 1,576 s each on 16 vCPUs (AMD EPYC).", "r²SCAN relaxation of the stack in the DFT code, 10 runs (367 atoms): 183 to 629 s each on 16 vCPUs (AMD EPYC, Intel Xeon)."]}